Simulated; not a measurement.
{"formula": "AlTi7N8", "space_group": "Fm-3m", "property": "dilute substitutional solute", "of": {"solute": "Co"}, "method": {"name": "r²SCAN supercell, relaxed in a fixed cell and corrected for its strain", "program": "dft", "known_error": "In pure non-magnetic metals, plain r²SCAN missed 22 measured heats of solution by 0.13 eV on average and up to 0.5, 32 changes of volume by 0.6 Å³ and up to 3.8, with transition metals' the worst, and 18 bindings with a vacancy by 0.07 eV and up to 0.2, and all three heats at saturation were 0.3 to 0.7 eV too high; no compound was checked."}, "notes": ["One atom of Co took the place of one of Al or Ti or N in a supercell of 96 atoms that repeats every 10.3 Å, and the atoms were relaxed in the fixed cell. Each of five unlike sites was calculated.", "No site between the atoms was calculated. Each relaxation kept its starting symmetry, so a lower form with less would have been missed. Zero-point motion and the entropy of vibrations are left out.", "An element's sites are numbered in the order in which the structure lists them."], "values": {"replaces": "Al", "heat_of_solution_from_its_element_eV": -0.2, "chemical_potential_of_the_replaced_atom_for_that_heat_from_its_element_eV": -2.23, "heat_of_solution_at_saturation_eV": -0.2, "change_of_volume_Å3_per_solute_atom": 1.4, "solute_moment_μB": 2.0}, "structure": {"cell": {"a": 8.427}, "sites": [["Al", "4a", 0, 0, 0], ["Ti", "4b", 0.5, 0.5, 0.5], ["Ti", "24d", 0, 0.25, 0.25], ["N", "8c", 0.25, 0.25, 0.25], ["N", "24e", 0.2422, 0, 0]], "relaxed_in": "r²SCAN", "starting_structure": "an ordered model of a disordered alloy, made by putting other elements into a structure from the Materials Project or the Crystallography Open Database and relaxing it with the learned potential PET-OMat"}, "ground_state": {"method": "r²SCAN", "program": "dft", "energy_above_hull_meV_per_atom": 72, "magnetic_order": "none"}, "notes_on_the_results": {"notes": ["Its heat of solution on Al is −0.20 eV, counted from ferromagnetic fcc Co (space group Fm-3m, lower in r²SCAN than its usual form), so dissolving it gives off heat. That is for the growth of the host that favours the solute most, with a chemical potential, counted from the element at 0 K, of −2.23 eV for Al, in equilibrium with N₂ gas at 1000 K and 1 bar and solid TiN from the Materials Project. It would be 0.37 eV on Ti1, 0.88 eV on Ti2, 3.51 eV on N1 and 3.73 eV on N2, in the growth that favours each. So those differences aren't site preferences. In a growth in which the host is poorest in Al, the Co prefers the site of Al to that of Ti1 by 0.57 eV. In a growth in which the host is poorest in Ti, the Co prefers the site of Al to that of Ti1 by 0.57 eV. In a growth in which the host is poorest in N, the Co prefers the site of Al to that of Ti1 by 0.57 eV. None of the compounds of Co that were calculated would form first in that growth, so the heat at saturation is the same. With little or no cost even then, it may dissolve far beyond the dilute limit, or form a compound that isn't listed. The host lies 72 meV per atom above its competing phases, which set the chemical potentials. Its own atoms' are on average that much higher, and one element's may be several times that, which would shift the heats. r²SCAN puts the magnetic metal Co too low in energy beside many of its compounds, so a heat that is counted from it may be some tenths of an eV too high, above all where the solute loses its moment.", "Relaxing moves the nearest atoms: 6 N by 0.13 Å outwards on average. By the cell's stress and the host's bulk modulus, each atom of Co would swell the crystal by 1.4 Å³, or 15% of a mean atom's volume. The Co has a moment of 2.04 μB. A real solute's may fluctuate or be screened, which this calculation can't show, and its size and heat depend on it. The cell has a net moment of 3.10 μB, along the solute's."]}, "run_times": {"this_property": ["Choice of a supercell: 2 s on 16 vCPUs (AMD EPYC).", "r²SCAN single point, 3 runs (16 atoms, 1,152 k-points): 58 to 66 s each on 4 vCPUs (AMD EPYC), summing to 3.0 min.", "r²SCAN single point, 10 runs (96 atoms): from 56 s (3×3×3 k-mesh, spin-polarised) to 8.2 min (192 k-points, spin-polarised) on 16 vCPUs (AMD EPYC), summing to 42 min.", "r²SCAN relaxation in a fixed cell, 17 runs (96 atoms, 3×3×3 k-mesh): from 47 s (4 steps) to 4.9 min (spin-polarised, 6 steps) on 16 vCPUs (AMD EPYC), summing to 37 min.", "Together these used 21 vCPU-hours.", "Its runs, timed or not, include those on the perfect crystal, but not any shared ones behind its elements' energies and its competing phases."]}}